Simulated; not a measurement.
{"formula": "RbBa2(N3)5", "space_group": "P2/c", "property": "surface energy and band edges", "of": {"face": "(0 0 1)", "terminations": ["N, with RbN3 at 0.87 Å, N at 1.10 Å and N at 2.20 Å beneath it as cut", "N, with N at 1.10 Å and N at 2.20 Å beneath it as cut"]}, "method": {"name": "r²SCAN on a slab", "program": "dft"}, "notes": ["The cut isn't flat, but goes round some atoms.", "The cut breaks 12.2 Ba–N (2.85 to 3.28 Å) and 12.2 Rb–N (3.05 to 3.33 Å) bonds per nm², for the two new faces together.", "The slab's two sides differ, so its energy and stress are their means, and any pair of numbers is in the order of the terminations.", "The slab is bare and stoichiometric. A learned potential (PET-OMat) chose its cut and starting positions, from which r²SCAN relaxed it, with its middle held.", "The remaining notes are on the crystal's structure and ground state.", "r²SCAN makes azides too stable beside N₂. So an azide can seem stable though the real one would release energy by giving off N₂.", "The gap in r²SCAN is typically 20 to 30% too narrow, by our tests."], "caution": "Some of these results are doubtful; see the notes after them.", "values": {"mean_surface_energy_J_per_m2": null, "ionisation_energy_eV": null, "electron_affinity_eV": null}, "structure": {"cell": {"a": 8.705, "b": 5.642, "c": 14.606, "beta": 126.47}, "sites": [["Rb", "2e", 0, 0.0785, 0.25], ["Ba", "4g", 0.3126, 0.4974, 0.0502], ["N", "2a", 0, 0, 0], ["N", "2d", 0.5, 0, 0], ["N", "2f", 0.5, 0.0046, 0.25], ["N", "2f", 0.5, 0.2122, 0.25], ["N", "2f", 0.5, 0.7968, 0.25], ["N", "4g", 0.0889, 0.4937, 0.1365], ["N", "4g", 0.1336, 0.0037, 0.9985], ["N", "4g", 0.1626, 0.4398, 0.7305], ["N", "4g", 0.2353, 0.3751, 0.8239], ["N", "4g", 0.4277, 0.1733, 0.4468]], "relaxed_in": "r²SCAN", "starting_structure": "a measured one from the Crystallography Open Database", "slab": {"atoms": 72, "thickness_A": 23.5, "surface_cell": {"a": 5.64, "b": 8.7, "gamma": 90.0}}}, "ground_state": {"method": "r²SCAN", "program": "dft", "energy_above_hull_meV_per_atom": 49, "magnetic_order": "none"}, "notes_on_the_results": {"notes": ["More than 3.5 Å below the face, neighbouring atoms move 0.8 Å against each other as the slab relaxes, so it may no longer be a piece of this crystal. So its figures are unreliable, and none is given as a value."], "on_the_method": {"known_error": "None applies, since it gives no value."}}, "run_times": {"this_property": ["The learned potential PET-OMat, first guess at the structure, which DFT may not use (36 atoms): 16 s on 4 vCPUs (AMD EPYC).", "The learned potential PET-OMat, screening and relaxations of candidate slabs, 5 runs: from 10 s (at most 128 atoms) to 19 min (at most 128 atoms, 14 faces) on 16 vCPUs, summing to 33 min.", "r²SCAN single point, 13 runs: from 9 s (36 atoms, 36 k-points) to 78 s (108 atoms, 8 k-points, cell with vacuum) on 16 vCPUs, summing to 7.9 min.", "r²SCAN relaxation in a fixed cell, 6 runs (cell with vacuum): from 40 s (36 atoms, 6 k-points, 9 steps) to 6.3 min (216 atoms, 4 k-points, 10 steps) on 16 vCPUs (Intel Xeon), summing to 14 min.", "r²SCAN single point with band energies, 3 runs (cell with vacuum): from 3.6 min (72 atoms, 12 k-points, bands at 29 k-points) to 10 min (216 atoms, 4 k-points, bands at 14 k-points) on 16 vCPUs (Intel Xeon), summing to 19 min.", "r²SCAN single point with band energies, 2 runs (36 atoms, bands at 1 k-point): 18 s (12 k-points) and 20 s (18 k-points) on 4 vCPUs (Intel Xeon).", "HSE06 single point with band energies (36 atoms, 12 k-points, bands at 1 k-point): 13 s on 16 vCPUs (AMD EPYC).", "HSE06 single point, 2 runs (cell with vacuum): 2.6 min (72 atoms, 3 k-points) and 3.6 min (144 atoms, 1 k-point) on 16 vCPUs (Intel Xeon).", "Together these used 21 vCPU-hours.", "These runs were for 3 cuts of its faces together."]}}